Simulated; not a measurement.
{"material": "amorphous Ga₀.₉Si₀.₁O₁.₅₅ on monolayer MoS₂", "family": "amorphous insulators on monolayer channels", "design": {"channel": "MoS2", "host": "Ga", "guest": "Si", "share": 0.1, "nitrogen": 0}, "what": "one periodic stack of amorphous Ga₀.₉Si₀.₁O₁.₅₅ and monolayer MoS₂, with two interfaces", "formula": "Ga48Mo12H8O86S24Si5", "method": "A stack is periodic, with one perfect trigonal prismatic sheet of 12 formula units between the two faces of a film of the insulator. The film was melted and quenched alone by the learned potential PET-MAD, with every mass set to 25 u, and four hydrogens on each face, which extra anions balance (two H₂O in an oxide). Restraints kept it within 21 Å, the anions apart, and each hydrogen on an anion near its face. That potential, with D3's dispersion, laid the sheet on the film and set the stack's height. Then r²SCAN+rVV10 relaxed its atoms for up to about eight steps at Γ, and r²SCAN at one other k-point lined up the sheet and the film's middle by the potentials at their atoms. The insulator's edges are medians over 6 cells of the glass alone, which PET-MAD quenched and r²SCAN relaxed. They are from PBE0 with 1/ε∞ of exact exchange, in one snapshot of PET-MAD's zero-point and 300 K vibrations. The sheet is cut from the 2H crystal, as r²SCAN+rVV10 relaxes that. Its edges are the free sheet's in HSE06, each moved as spin–orbit coupling moves r²SCAN's. The code is our DFT code, but for the crystal, the spin–orbit shifts and the glass's ε∞, which are VASP's.", "check_against_measurements": {"summary": "This method failed its check, against 20 barriers for holes by photoemission on MoS₂ and WS₂ of one or more layers. A change of insulator was 1.31 eV off (root mean square), where 0.5 was allowed and predicting no change gives 1.28. The values were 1.0 eV off, and the worst, one each of TiO₂ and ZnO, 2.5 eV. Three changes of channel on silica were 0.95 eV off, against 0.57. Six conduction edges by internal photoemission were from 0.4 eV too low to 1.4 eV too high. These figures are from before hydrogen was tethered to the anions in the melt. The channel's gap, which the barrier for electrons subtracts, is unchecked, as are the density, the permittivity and the bonds.", "properties": {}}, "caveats": ["The barriers rest on the dipoles of the film's faces, which the potential and the assumed amount of hydrogen set, and the standard errors leave that out. The potential feels no long-range field, and nothing keeps a film unpolarised. So a stack's barriers are for the film's middle, between faces whose own can differ by 2 eV. An insulator that is grown on a sheet may meet it quite differently, and its screening of the sheet's gap isn't included.", "A stack has a gap if r²SCAN gives it over 0.3 eV at its one k-point. The others are averaged in, and the mean is unsound if they are the majority.", "By our own rule, a cell is partly crystallised if its cations' strongest Bragg peak is over half a perfect crystal's. Glassy ones have 0.15 to 0.4 of it, and some lie between.", "The hybrid's gaps of these glasses can miss those of real films by about 2 eV either way. Silica's is 9.9 eV against a measured 8.9 (Afanas'ev and Stesmans, 2000).", "The quick quench leaves defects in some films, such as molecules of water, or silicon with under four anions."], "this_stack": {"electron_barrier_ev": 0.809, "hole_barrier_ev": 2.267, "r2scan_gap_at_one_k_point_ev": 2.098}, "mean_of_all_stacks": {"electron_barrier_ev": 0.382, "hole_barrier_ev": 2.694, "percent_with_a_gap": 100.0}, "partly_crystallised": false, "strongest_bragg_peak_of_the_cations": 0.175, "closest_pair_across_without_hydrogen": {"atoms": "S–O", "angstrom": 2.78}, "hydrogens_on_no_anion": 0, "oxygens_with_two_or_more_hydrogens": 0, "silicons_with_under_four_anions": 0, "quench_ps": 15.0, "structure_from_learned_potential": {"lattice_angstrom": [[11.0, 0.0, 0.0], [-5.5, 9.526, 0.0], [0.0, 0.0, 24.928]], "sites_fractional": [["Mo", 0.1542, 0.6695, 0.0545], ["S", 0.8203, 0.3356, 0.9911], ["S", 0.8192, 0.334, 0.1161], ["Mo", 0.3209, 0.0016, 0.0533], ["S", 0.9887, 0.6688, 0.9923], ["S", 0.9868, 0.6689, 0.1168], ["Mo", 0.1541, 0.168, 0.0528], ["S", 0.8206, 0.8365, 0.9922], ["S", 0.8195, 0.835, 0.1162], ["Mo", 0.319, 0.5003, 0.0521], ["S", 0.9858, 0.168, 0.9915], ["S", 0.9883, 0.1694, 0.116], ["Mo", 0.4864, 0.8357, 0.0525], ["S", 0.1522, 0.5041, 0.9916], ["S", 0.1542, 0.5017, 0.116], ["Mo", 0.4872, 0.3341, 0.0529], ["S", 0.1535, 0.0004, 0.991], ["S", 0.1551, 0.0031, 0.116], ["Mo", 0.6528, 0.668, 0.0534], ["S", 0.3214, 0.3341, 0.9903], ["S", 0.321, 0.3347, 0.1144], ["Mo", 0.8203, 0.0023, 0.0541], ["S", 0.4871, 0.6685, 0.99], ["S", 0.483, 0.6672, 0.1135], ["Mo", 0.6535, 0.1685, 0.0532], ["S", 0.3191, 0.8345, 0.991], ["S", 0.3217, 0.8364, 0.116], ["Mo", 0.8204, 0.5014, 0.0541], ["S", 0.4872, 0.1676, 0.9906], ["S", 0.4869, 0.1686, 0.1155], ["Mo", 0.9875, 0.8352, 0.0542], ["S", 0.6548, 0.5019, 0.9912], ["S", 0.6522, 0.5013, 0.1161], ["Mo", 0.9863, 0.3353, 0.0536], ["S", 0.6552, 0.0028, 0.991], ["S", 0.6528, 0.0018, 0.1157], ["Ga", 0.7175, 0.6675, 0.5979], ["O", 0.6673, 0.2626, 0.537], ["O", 0.745, 0.1055, 0.4337], ["O", 0.3756, 0.9053, 0.7739], ["O", 0.6307, 0.6498, 0.7846], ["O", 0.0913, 0.4107, 0.3023], ["O", 0.7982, 0.1392, 0.3227], ["Ga", 0.8724, 0.8558, 0.3448], ["O", 0.5123, 0.9468, 0.5553], ["O", 0.4105, 0.7068, 0.7667], ["Ga", 0.4253, 0.0824, 0.3908], ["O", 0.5374, 0.3893, 0.742], ["Ga", 0.262, 0.8559, 0.3031], ["O", 0.8948, 0.4942, 0.2275], ["Si", 0.3988, 0.7034, 0.3516], ["Si", 0.4201, 0.7237, 0.701], ["O", 0.0236, 0.3681, 0.7987], ["O", 0.4965, 0.1097, 0.4599], ["O", 0.5451, 0.2674, 0.3613], ["O", 0.9475, 0.8725, 0.2682], ["O", 0.7732, 0.4129, 0.4473], ["O", 0.5193, 0.5267, 0.5868], ["Ga", 0.6334, 0.1408, 0.5939], ["O", 0.5532, 0.0451, 0.3527], ["Ga", 0.7164, 0.5808, 0.8337], ["O", 0.6031, 0.5661, 0.3971], ["O", 0.1535, 0.5223, 0.484], ["Ga", 0.4381, 0.5004, 0.5193], ["O", 0.7737, 0.5413, 0.5683], ["O", 0.8016, 0.91, 0.4081], ["O", 0.6377, 0.167, 0.7502], ["Ga", 0.6918, 0.2132, 0.4703], ["O", 0.1991, 0.7889, 0.5824], ["O", 0.733, 0.3044, 0.6453], ["Ga", 0.5976, 0.6666, 0.2844], ["Ga", 0.2892, 0.9944, 0.8092], ["O", 0.6199, 0.5077, 0.2902], ["O", 0.3068, 0.4106, 0.7705], ["O", 0.1012, 0.1848, 0.28], ["O", 0.337, 0.0864, 0.549], ["Ga", 0.5605, 0.2644, 0.7872], ["O", 0.7138, 0.4036, 0.8267], ["O", 0.0554, 0.6476, 0.4235], ["O", 0.0954, 0.9118, 0.8121], ["O", 0.5341, 0.7925, 0.3914], ["O", 0.2534, 0.3664, 0.5227], ["Ga", 0.68, 0.2231, 0.328], ["O", 0.8597, 0.6993, 0.8844], ["Ga", 0.9855, 0.2228, 0.3241], ["O", 0.6319, 0.2546, 0.2572], ["Ga", 0.4319, 0.5666, 0.8102], ["Ga", 0.7948, 0.2734, 0.7093], ["Ga", 0.3337, 0.9122, 0.5327], ["O", 0.3524, 0.6264, 0.5859], ["O", 0.5131, 0.3928, 0.4926], ["O", 0.5926, 0.6824, 0.2127], ["Ga", 0.3611, 0.4704, 0.6326], ["O", 0.9352, 0.2356, 0.6995], ["Ga", 0.3391, 0.2754, 0.7294], ["Si", 0.1994, 0.6529, 0.4446], ["Ga", 0.6466, 0.7229, 0.436], ["Ga", 0.0141, 0.5226, 0.2835], ["Ga", 0.0905, 0.8396, 0.4056], ["Ga", 0.1853, 0.1746, 0.386], ["O", 0.0867, 0.8985, 0.4731], ["O", 0.8335, 0.4284, 0.3322], ["O", 0.7967, 0.1322, 0.5994], ["Ga", 0.0778, 0.6205, 0.7097], ["O", 0.4796, 0.6145, 0.6847], ["Ga", 0.2578, 0.3977, 0.2871], ["Ga", 0.4084, 0.2013, 0.4903], ["O", 0.9783, 0.2457, 0.4983], ["O", 0.8748, 0.97, 0.5103], ["O", 0.4345, 0.1546, 0.8464], ["Ga", 0.0451, 0.0491, 0.6791], ["Ga", 0.6154, 0.5729, 0.7178], ["O", 0.2585, 0.6668, 0.6785], ["O", 0.2676, 0.9123, 0.3755], ["Si", 0.1143, 0.3829, 0.5173], ["Ga", 0.7079, 0.4825, 0.5012], ["O", 0.3135, 0.4279, 0.2189], ["Ga", 0.1283, 0.4723, 0.8585], ["O", 0.1734, 0.0069, 0.6457], ["O", 0.0112, 0.1111, 0.6151], ["O", 0.1409, 0.1743, 0.7332], ["O", 0.3733, 0.1266, 0.7501], ["O", 0.0748, 0.9894, 0.3568], ["Ga", 0.9761, 0.8235, 0.7524], ["O", 0.0696, 0.4193, 0.5766], ["Ga", 0.8132, 0.4882, 0.6321], ["O", 0.2461, 0.8222, 0.856], ["Ga", 0.9964, 0.271, 0.6276], ["Ga", 0.9051, 0.4675, 0.8041], ["O", 0.0337, 0.1985, 0.3952], ["Ga", 0.8731, 0.5437, 0.3935], ["O", 0.2742, 0.0083, 0.2671], ["Ga", 0.6749, 0.9736, 0.3691], ["O", 0.0082, 0.581, 0.6364], ["O", 0.3655, 0.3004, 0.6526], ["Ga", 0.9278, 0.8317, 0.5099], ["O", 0.7629, 0.6765, 0.4848], ["O", 0.5281, 0.5223, 0.866], ["Ga", 0.1261, 0.029, 0.2805], ["Ga", 0.0425, 0.7344, 0.851], ["O", 0.2985, 0.7977, 0.475], ["O", 0.7143, 0.8408, 0.3117], ["Ga", 0.7388, 0.4545, 0.2622], ["O", 0.4194, 0.5842, 0.3178], ["Ga", 0.0749, 0.8175, 0.6256], ["O", 0.9258, 0.8108, 0.5859], ["O", 0.3066, 0.1575, 0.4281], ["O", 0.145, 0.649, 0.7788], ["O", 0.7423, 0.6006, 0.6655], ["O", 0.3873, 0.794, 0.3035], ["Si", 0.3, 0.7455, 0.8065], ["Ga", 0.1825, 0.6141, 0.604], ["Ga", 0.8399, 0.9975, 0.5803], ["Ga", 0.4794, 0.0192, 0.7129], ["O", 0.3127, 0.6265, 0.85], ["O", 0.1628, 0.3545, 0.8976], ["O", 0.0037, 0.544, 0.8686], ["Ga", 0.5158, 0.7808, 0.5577], ["O", 0.8999, 0.9013, 0.7119], ["O", 0.8961, 0.4617, 0.7301], ["O", 0.3178, 0.322, 0.3429], ["O", 0.9027, 0.7216, 0.3771], ["O", 0.8954, 0.6565, 0.7931], ["Ga", 0.9016, 0.0928, 0.4529], ["Ga", 0.5115, 0.4146, 0.3562], ["O", 0.2668, 0.6233, 0.3916], ["O", 0.0701, 0.7817, 0.7001], ["Ga", 0.3457, 0.1383, 0.6218], ["O", 0.1809, 0.3968, 0.665], ["O", 0.4771, 0.0896, 0.6436], ["O", 0.519, 0.8843, 0.6848], ["O", 0.5152, 0.6829, 0.4938], ["O", 0.0918, 0.6992, 0.3034], ["Ga", 0.1136, 0.3306, 0.7403], ["O", 0.6834, 0.8184, 0.592], ["H", 0.5301, 0.2092, 0.256], ["H", 0.8862, 0.888, 0.245], ["H", 0.5988, 0.7708, 0.2043], ["H", 0.3989, 0.5169, 0.2131], ["H", 0.4788, 0.4612, 0.8957], ["H", 0.8406, 0.7079, 0.9215], ["H", 0.4665, 0.1519, 0.8823], ["H", 0.1113, 0.2619, 0.8823]]}, "structure_after_r2scan": {"lattice_angstrom": [[11.0, 0.0, 0.0], [-5.5, 9.526, 0.0], [0.0, 0.0, 24.928]], "sites_fractional": [["Mo", 0.1508, 0.6662, 0.0529], ["S", 0.8169, 0.3328, 0.989], ["S", 0.8166, 0.3315, 0.1147], ["Mo", 0.3165, 0.9985, 0.0519], ["S", 0.9856, 0.666, 0.9904], ["S", 0.9835, 0.6657, 0.1155], ["Mo", 0.15, 0.1649, 0.0509], ["S", 0.8164, 0.8323, 0.9904], ["S", 0.8158, 0.8317, 0.1147], ["Mo", 0.3154, 0.4973, 0.0505], ["S", 0.9821, 0.1651, 0.9892], ["S", 0.9845, 0.1659, 0.1144], ["Mo", 0.4829, 0.8323, 0.0512], ["S", 0.1489, 0.5011, 0.9896], ["S", 0.1506, 0.4978, 0.1147], ["Mo", 0.4837, 0.3318, 0.0514], ["S", 0.1494, 0.9969, 0.9888], ["S", 0.1505, 0.9998, 0.1147], ["Mo", 0.6489, 0.6646, 0.052], ["S", 0.3179, 0.3313, 0.9882], ["S", 0.3162, 0.3308, 0.113], ["Mo", 0.8166, 0.9993, 0.0521], ["S", 0.4833, 0.6654, 0.9883], ["S", 0.4793, 0.6634, 0.1123], ["Mo", 0.6506, 0.1657, 0.0517], ["S", 0.3159, 0.8317, 0.9893], ["S", 0.3182, 0.8333, 0.115], ["Mo", 0.8174, 0.4988, 0.0523], ["S", 0.4835, 0.1647, 0.989], ["S", 0.4836, 0.1657, 0.1143], ["Mo", 0.9838, 0.832, 0.0525], ["S", 0.6513, 0.499, 0.9894], ["S", 0.6494, 0.4983, 0.1149], ["Mo", 0.9831, 0.3323, 0.0517], ["S", 0.6506, 0.9993, 0.9889], ["S", 0.6494, 0.9984, 0.1146], ["Ga", 0.7197, 0.6685, 0.5988], ["O", 0.668, 0.2637, 0.5374], ["O", 0.7448, 0.1026, 0.4359], ["O", 0.3744, 0.9058, 0.7741], ["O", 0.6311, 0.6514, 0.7848], ["O", 0.0928, 0.4111, 0.3022], ["O", 0.7995, 0.1404, 0.3246], ["Ga", 0.8734, 0.8556, 0.3453], ["O", 0.5136, 0.9477, 0.5561], ["O", 0.4119, 0.7089, 0.7672], ["Ga", 0.4254, 0.0828, 0.3917], ["O", 0.5366, 0.3906, 0.742], ["Ga", 0.2648, 0.857, 0.304], ["O", 0.8964, 0.4969, 0.2285], ["Si", 0.4014, 0.7046, 0.3519], ["Si", 0.4226, 0.7265, 0.7014], ["O", 0.0221, 0.3696, 0.7982], ["O", 0.4963, 0.1094, 0.4609], ["O", 0.5458, 0.2677, 0.3624], ["O", 0.9497, 0.8726, 0.2689], ["O", 0.7747, 0.4122, 0.4481], ["O", 0.5218, 0.5292, 0.5877], ["Ga", 0.6347, 0.1427, 0.5946], ["O", 0.5538, 0.0451, 0.3544], ["Ga", 0.7153, 0.5818, 0.8339], ["O", 0.6051, 0.5656, 0.3985], ["O", 0.1573, 0.5204, 0.4829], ["Ga", 0.4422, 0.5022, 0.52], ["O", 0.7744, 0.5406, 0.57], ["O", 0.8031, 0.9095, 0.4089], ["O", 0.6376, 0.168, 0.7504], ["Ga", 0.6917, 0.2125, 0.4709], ["O", 0.201, 0.7902, 0.5825], ["O", 0.7331, 0.3046, 0.6458], ["Ga", 0.5992, 0.6673, 0.2848], ["Ga", 0.2885, 0.9952, 0.8092], ["O", 0.6215, 0.5083, 0.2914], ["O", 0.3065, 0.4121, 0.7703], ["O", 0.1027, 0.1849, 0.281], ["O", 0.3379, 0.0868, 0.5496], ["Ga", 0.5603, 0.2657, 0.7868], ["O", 0.7132, 0.4054, 0.8261], ["O", 0.0558, 0.647, 0.4246], ["O", 0.0947, 0.9125, 0.8117], ["O", 0.5354, 0.7923, 0.3923], ["O", 0.2574, 0.3682, 0.5249], ["Ga", 0.6802, 0.2224, 0.3292], ["O", 0.8588, 0.7008, 0.8841], ["Ga", 0.9867, 0.2238, 0.3245], ["O", 0.6346, 0.2555, 0.2584], ["Ga", 0.431, 0.5674, 0.8104], ["Ga", 0.7953, 0.2737, 0.7097], ["Ga", 0.3359, 0.9135, 0.5328], ["O", 0.3541, 0.6278, 0.5861], ["O", 0.5151, 0.3928, 0.4939], ["O", 0.5948, 0.6822, 0.2131], ["Ga", 0.362, 0.4726, 0.6328], ["O", 0.9359, 0.2372, 0.6992], ["Ga", 0.3383, 0.2762, 0.7294], ["Si", 0.2011, 0.6531, 0.4447], ["Ga", 0.6496, 0.7231, 0.4368], ["Ga", 0.0157, 0.5238, 0.2843], ["Ga", 0.0911, 0.8396, 0.4064], ["Ga", 0.1859, 0.1753, 0.3863], ["O", 0.0883, 0.8984, 0.474], ["O", 0.8344, 0.429, 0.3331], ["O", 0.798, 0.1338, 0.5989], ["Ga", 0.0794, 0.6208, 0.7093], ["O", 0.4804, 0.6163, 0.6851], ["Ga", 0.2591, 0.3975, 0.2874], ["Ga", 0.4079, 0.2018, 0.4909], ["O", 0.983, 0.244, 0.499], ["O", 0.8753, 0.9687, 0.5109], ["O", 0.4351, 0.1556, 0.8457], ["Ga", 0.0453, 0.0492, 0.6792], ["Ga", 0.6157, 0.5745, 0.7182], ["O", 0.2616, 0.6707, 0.6786], ["O", 0.2685, 0.9124, 0.3766], ["Si", 0.1177, 0.3831, 0.5177], ["Ga", 0.71, 0.4803, 0.5029], ["O", 0.3203, 0.4267, 0.22], ["Ga", 0.1255, 0.4727, 0.8586], ["O", 0.1748, 0.0077, 0.6462], ["O", 0.0123, 0.1126, 0.6154], ["O", 0.1404, 0.1752, 0.7329], ["O", 0.3727, 0.1269, 0.7495], ["O", 0.0753, 0.9894, 0.3576], ["Ga", 0.9757, 0.8228, 0.7522], ["O", 0.0712, 0.4209, 0.5762], ["Ga", 0.8145, 0.4896, 0.6342], ["O", 0.244, 0.8216, 0.8557], ["Ga", 0.9984, 0.2732, 0.6276], ["Ga", 0.9043, 0.4701, 0.8035], ["O", 0.0336, 0.1979, 0.3955], ["Ga", 0.8734, 0.5442, 0.3946], ["O", 0.2775, 0.0109, 0.269], ["Ga", 0.6757, 0.974, 0.3706], ["O", 0.0099, 0.5808, 0.6364], ["O", 0.3649, 0.3016, 0.6526], ["Ga", 0.9291, 0.8314, 0.5107], ["O", 0.7648, 0.6752, 0.4859], ["O", 0.5263, 0.5212, 0.8654], ["Ga", 0.1274, 0.0292, 0.2813], ["Ga", 0.041, 0.7357, 0.8514], ["O", 0.3001, 0.7969, 0.4757], ["O", 0.7162, 0.8415, 0.3123], ["Ga", 0.7407, 0.4551, 0.2639], ["O", 0.4212, 0.5853, 0.3182], ["Ga", 0.0772, 0.8188, 0.6258], ["O", 0.9274, 0.8116, 0.5866], ["O", 0.3063, 0.1582, 0.4288], ["O", 0.1448, 0.6478, 0.7783], ["O", 0.7443, 0.6027, 0.6667], ["O", 0.3913, 0.7966, 0.3039], ["Si", 0.2988, 0.7454, 0.8065], ["Ga", 0.1843, 0.6157, 0.6041], ["Ga", 0.8409, 0.9984, 0.5807], ["Ga", 0.479, 0.0199, 0.7134], ["O", 0.3104, 0.6258, 0.8498], ["O", 0.157, 0.3511, 0.8964], ["O", 0.0022, 0.5455, 0.8683], ["Ga", 0.5178, 0.782, 0.5583], ["O", 0.8997, 0.9009, 0.7117], ["O", 0.8952, 0.463, 0.7292], ["O", 0.3188, 0.3234, 0.3439], ["O", 0.9038, 0.7216, 0.3776], ["O", 0.8955, 0.656, 0.7929], ["Ga", 0.9031, 0.0916, 0.4536], ["Ga", 0.5129, 0.4154, 0.3569], ["O", 0.2676, 0.6249, 0.3911], ["O", 0.0707, 0.7818, 0.7002], ["Ga", 0.3466, 0.1397, 0.6222], ["O", 0.1817, 0.3993, 0.665], ["O", 0.4775, 0.0905, 0.644], ["O", 0.5224, 0.8875, 0.6858], ["O", 0.5191, 0.6848, 0.4946], ["O", 0.0947, 0.7002, 0.3047], ["Ga", 0.1134, 0.3316, 0.7405], ["O", 0.6848, 0.8193, 0.5929], ["H", 0.533, 0.2085, 0.2552], ["H", 0.8881, 0.8845, 0.2445], ["H", 0.5956, 0.7681, 0.2045], ["H", 0.4041, 0.517, 0.2138], ["H", 0.4787, 0.4631, 0.8961], ["H", 0.8427, 0.7391, 0.9166], ["H", 0.4667, 0.1553, 0.8819], ["H", 0.1017, 0.2584, 0.8813]]}, "definitions": "The barrier for holes is the channel's valence edge less the insulator's, and that for electrons is the insulator's conduction edge less the channel's. By our own rule, the glass's valence edge passes over one filled level for every 20 anions, which in oxides usually puts it 0.2 to 0.7 eV under the highest, and with nitrogen can put it further. Its conduction edge passes over up to as many empty levels that are spread over fewer than ten atoms.", "run_times": ["r²SCAN and HSE06 on the channel in our DFT code, 2 runs (3 to 12 atoms): 8 to 30 s each on 16 vCPUs (AMD EPYC, Intel Xeon).", "melt, quench and vibrations of the glass with PET-MAD, 6 runs (125 atoms): 2,671 to 3,158 s each on 4 vCPUs (AMD EPYC).", "r²SCAN relaxation of the glass in our DFT code, 6 runs (125 atoms): 157 to 601 s each on 16 vCPUs (AMD EPYC, Intel Xeon).", "levels of the glass in our DFT code, once with HSE06 and twice with dielectric-dependent PBE0, 6 runs (125 atoms): 372 to 672 s each on 16 vCPUs (AMD EPYC).", "melt and quench of the film with PET-MAD, 16 runs (147 atoms): 2,360 to 4,564 s each on 4 vCPUs (AMD EPYC).", "relaxation of the sheet on the film with PET-MAD and D3, 16 runs (183 atoms): 611 to 953 s each on 4 vCPUs (AMD EPYC).", "r²SCAN+rVV10 relaxation of the stack in our DFT code, 16 runs (183 atoms): 59 to 314 s each on 16 vCPUs (AMD EPYC)."]}